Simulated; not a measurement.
{"formula": "Y3O4Br", "space_group": "Cmcm", "property": "lattice thermal conductivity", "of": {"temperature_K": 300}, "method": {"name": "the phonons' Boltzmann equation with three-phonon, four-phonon and isotope scattering, and wave-like tunnelling between branches, on forces from r²SCAN", "program": "The DFT code, phono3py 4.13 and FourPhonon 1.3, with our own scripts for the force constants", "known_error": "In our test of r²SCAN near 300 K on 44 crystals that are bonded in three dimensions, it lay typically 13% above single crystals' measured values and 50% above polycrystals', and one in ten was off by a factor of 2."}, "notes": ["The crystal is taken as perfectly ordered, and any mixing of its elements on one kind of site, as in a solid solution, would usually lower the conductivity, and greatly if their masses differ widely.", "The conductivity is a mean over directions, for the perfect lattice as it is at 0 K, whether or not that survives to this temperature.", "The force constants were fitted to the forces in 86 randomly displaced supercells, with Born charges found by perturbation theory with r²SCAN.", "The strongest bonds set the cubic forces' share, which says little of a loosely held atom.", "The carriers' medians are weighted by the heat that each mode carries, and that of the free path needn't be the product of the other two. These medians follow whichever modes still carry the heat, so more scattering can raise them.", "Branches are counted from the lowest at each wavevector.", "The phonons' mesh has 550 wavevectors, and a listed mode's share of the heat is that of all its equivalent wavevectors together. The modes nearest Γ also stand for the longer waves that the mesh misses, so their shares, and those of the lowest frequencies, depend on the mesh.", "Tunnelling between branches is in the conductivity, and is left out of the shares of the heat and of the medians.", "An element's sites are numbered in the order in which the structure lists them.", "Wavevectors q are in the reciprocal axes of the conventional cell. After ≡ comes the shortest equivalent one.", "The remaining notes are on the crystal's structure and ground state.", "The gap in r²SCAN is typically 20 to 30% too narrow, by our tests."], "values": {"conductivity_W_per_m_K": 6.2, "conductivity_by_axis_W_per_m_K": {"a": 7.8, "b": 4.4, "c": 6.5}, "isotopically_pure_conductivity_W_per_m_K": 6.3, "conductivity_in_100_nm_grains_W_per_m_K": 4.7, "conductivity_by_axis_within_one_100_nm_grain_W_per_m_K": {"a": 6.2, "b": 2.8, "c": 4.9}, "frequency_below_which_heat_is_carried_in_100_nm_grains_cm-1": {"50%": 117, "90%": 302}, "percent_of_heat_by_the_lowest_three_branches_in_100_nm_grains": 25, "lattice_thermal_diffusivity_mm2_per_s": 3.1, "isochoric_heat_capacity_MJ_per_m3_K": 1.98, "heat_carriers": {"median_free_path_nm": 13, "median_speed_km_per_s": 2.5, "median_lifetime_ps": 5.7, "percent_of_heat_capacity_that_carries_half_the_heat": 4.1}, "frequency_below_which_heat_is_carried_cm-1": {"50%": 89, "90%": 255}, "percent_of_heat_by_frequency_cm-1": {"0 to 50": 35, "50 to 100": 22, "100 to 150": 12, "150 to 200": 12, "200 to 250": 9, "250 to 300": 3, "300 to 350": 1, "350 to 400": 1, "400 to 450": 3, "over 450": 2}, "percent_of_heat_by_branch": {"1": 11, "2": 19, "3": 10, "4": 2, "5": 3, "6": 4, "7 to 48": 51}, "modes_that_carry_the_most_heat": [{"branch": 2, "at": "q = (0, 1/5, 1/5)", "equivalent_wavevectors": 4, "frequency_cm-1": 28, "speed_km_per_s": 3.4, "lifetime_ps": 120, "percent_of_heat": 3.8}, {"branch": 3, "at": "q = (0, 1/5, 0)", "equivalent_wavevectors": 2, "frequency_cm-1": 35, "speed_km_per_s": 6.1, "lifetime_ps": 49, "percent_of_heat": 2.7}, {"branch": 2, "at": "q = (1/11, 0, 0)", "equivalent_wavevectors": 2, "frequency_cm-1": 27, "speed_km_per_s": 3.4, "lifetime_ps": 100, "percent_of_heat": 2.6}, {"branch": 3, "at": "q = (0, 0, 1/5)", "equivalent_wavevectors": 2, "frequency_cm-1": 36, "speed_km_per_s": 5.4, "lifetime_ps": 46, "percent_of_heat": 2.1}, {"branch": 2, "at": "q = (1/11, 1/5, 0)", "equivalent_wavevectors": 4, "frequency_cm-1": 31, "speed_km_per_s": 3.2, "lifetime_ps": 62, "percent_of_heat": 2.0}, {"branch": 1, "at": "q = (1/11, 1/5, 0)", "equivalent_wavevectors": 4, "frequency_cm-1": 30, "speed_km_per_s": 3.4, "lifetime_ps": 47, "percent_of_heat": 1.8}, {"branch": 1, "at": "q = (1/11, 1/5, 1/5)", "equivalent_wavevectors": 8, "frequency_cm-1": 34, "speed_km_per_s": 3.7, "lifetime_ps": 23, "percent_of_heat": 1.8}, {"branch": 2, "at": "q = (0, 0, 1/5)", "equivalent_wavevectors": 2, "frequency_cm-1": 21, "speed_km_per_s": 3.6, "lifetime_ps": 86, "percent_of_heat": 1.7}], "heat_capacity_weighted_anharmonic_linewidth_percent_of_frequency": 1.4, "cubic_forces_at_classical_thermal_displacements_percent_of_harmonic": 15, "four_phonon_percent_of_heat_carrying_phonons_scattering": 9, "tunnelling_percent_of_conductivity": 4}, "structure": {"cell": {"a": 4.064, "b": 11.721, "c": 11.616}, "sites": [["Y", "4c", 0, 0.3819, 0.25], ["Y", "8f", 0, 0.3141, 0.603], ["O", "4c", 0, 0.5666, 0.25], ["O", "4c", 0, 0.809, 0.25], ["O", "8f", 0, 0.27, 0.0896], ["Br", "4a", 0, 0, 0]], "relaxed_in": "r²SCAN", "starting_structure": "a calculated one from the Materials Project"}, "ground_state": {"method": "r²SCAN", "program": "dft", "energy_above_hull_meV_per_atom": 0, "magnetic_order": "none"}, "notes_on_the_results": {"notes": ["The conductivity would be 13% higher without four-phonon scattering, and 3% lower in the relaxation-time approximation.", "Our own correction for the longest sound waves, which phono3py's mesh samples poorly, gives 9% of the conductivity.", "The grains' walls are taken to scatter every phonon. The conductivity in grains includes 0.26 W/(m K) of tunnelling, which was calculated again with the walls' scattering added to the modes' widths. The values by axis within one grain include tunnelling.", "Tunnelling isn't calculated again for the mean values without four-phonon scattering and with one isotope of each element, but is held at 0.26 W/(m K).", "By the fitted force constants, the lowest optical mode at Γ is 48 cm⁻¹, with 67% of its kinetic energy on Br and 27% on Y (14% on Y1 and 13% on Y2); and the lowest mode of the waves that double the cell, at the zone-boundary point q = (1, 0, 0) ≡ (0, 1, 0), is 33 cm⁻¹, moving the atoms mostly along a, with 84% of its kinetic energy on Y (53% on Y2 and 32% on Y1) and 16% on O. Under 40 cm⁻¹ the fit can be off by tens of cm⁻¹, and can hide a weak instability. A mode can be low because its atoms are heavy, so these shares needn't show which atom is held most loosely.", "A separate calculation of its harmonic spectrum, by frozen waves, found no imaginary mode at its own wavevectors."]}, "run_times": {"this_property": ["Drawing of randomly displaced supercells: 1 s on 4 vCPUs (AMD EPYC).", "r²SCAN single point, 22 runs: from 7 s (80 atoms, 4 k-points) to 18 s (80 atoms, 6 k-points) on 16 vCPUs (AMD EPYC), summing to 4.2 min.", "r²SCAN single point, 68 runs: from 9 s (48 atoms, 2 k-points) to 27 s (80 atoms, 2 k-points) on 4 vCPUs (AMD EPYC), summing to 22 min.", "r²SCAN DFPT permittivity and Born charges with their ground state (16 atoms, 40 k-points, further k-points of its own for the field's response): 18 s on 16 vCPUs (AMD EPYC).", "phono3py and FourPhonon, phonon Boltzmann transport with three-phonon scattering and randomly sampled four-phonon processes, after a fit of force constants to given forces (16 atoms, 550 three-phonon q-points): 3.2 min on 16 vCPUs (AMD EPYC).", "Together these used 3.5 vCPU-hours."]}}